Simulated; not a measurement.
{"property": "capture of carriers at a defect's level", "host": "crystalline InGaZnO₄, with Ga and Zn ordered in rows", "formula": "InGaZnO4", "space_group": "P2/m", "defect": "an interstitial O next to an interstitial O", "symbol": "O_i–O_i", "level": "(+2/+1)", "method": "Every value is calculated by DFT, and not measured, in our plane-wave PAW DFT code. Each is under its method's name: the screened hybrid HSE06; DD-r²SCAN, which is r²SCAN with a share of 1/ε∞ = 0.247 of unscreened exact exchange; the middle-range hybrid HISS; or plain r²SCAN, whose gap is too narrow. The cell has 168 sites, on r²SCAN's lattice, with one mean-value k-point and smooth cutoffs centred on 510 eV (HSE06 and HISS) and 540 eV (DD-r²SCAN and r²SCAN). Each charge's start came from a search of many sites, shapes and spins in r²SCAN and HSE06, on an earlier build. HSE06 relaxed those starts. To find two states that a downhill path joins, one charge's structure is then given the other charge and relaxed. Each method relaxed both states at those spins, and followed each along the line through the minima, with closed shells kept unpolarised. Lower electronic states were searched for at both minima's structures, and not at the other points. The points take a looser SCF tolerance than the default, which moved a test's energy by under 0.2 meV. Where the carrier leaves its orbital on the defect, the difference of the two curves is extended as a straight line. Levels have Kumagai and Oba's correction (Phys. Rev. B 89, 195205), and count from that method's own band edges. The ions beyond the cell are added, as a second vibration that a point charge displaces, to the relaxation energies, Huang–Rhys factors, light, barriers and cross-sections. Cross-sections follow Alkauskas, Yan and Van de Walle (Phys. Rev. B 90, 075202), on each method's anharmonic curves. All take HSE06's electron–phonon coupling with the bands within 26 meV of the edge, uncorrected for the cell's charge, and a point charge's Sommerfeld factor at HSE06's harmonic mean mass. That analysis is by our own code. There is no spin–orbit coupling, dispersion term, vibrational entropy or narrowing of the gap by vibrations.", "lab_check": {"result": "This kind missed most of the marks that were set before it was compared with measurements. Only its levels passed. The figures are HSE06's, mostly for Si, Ge and GaN, and no gate oxide or silicon nitride was checked.", "levels": "Passed in HSE06 and DD-r²SCAN, and missed in the other two. 55 of 57 were found, and missed by 0.13 eV on average (10% of the gap), and by up to 0.67. DD-r²SCAN's missed by 0.13, HISS's by 0.18 and r²SCAN's by 0.28. Differences within a host missed by 0.14 eV, which is 90% of their mean size, though those over 0.2 eV had the right sign in 93% of pairs. The only three in oxides (Ga₂O₃ and ZnO) were all about 0.4 eV too shallow (34 to 71% of their depth). HSE06's gaps of GaN and AlN are 8% too narrow, and the other hybrids' 5 to 16% too wide. Oxides' gaps may be further off.", "relaxation_energies": "Missed. 20 were too large by 0.17 eV on average (53% of the measured mean), as an offset and not a factor, and the other hybrids' were larger still. In GaN about 0.07 eV of that comes from how the measured ones are defined. Changes within a host were good to 28%, and those over 0.1 eV had the right sign in 96% of pairs. Ten phonon energies were 37% too low, largely as they leave out the ions beyond the cell.", "light": "Missed. All 16 energies were too low, by 0.45 eV on average (17%; DD-r²SCAN's missed by 12% and HISS's by 11%) and by up to 1.3 in ZnO, though changes over 0.2 eV within a host all had the right sign. Ten widths in GaN were within 11% on average, but their order was unreliable.", "cross_sections": "Missed badly. 30 of 44 got a value. The 16 that release under three times their relaxation energy were off by a median factor of 10, and by up to 10⁵. The other 14 were off by a median factor of about 6,000, and by up to 10¹⁰ or more, nearly all too low, as were all 7 at attractive centres.", "barriers": "Missed. The cross-sections' own had a value for only 11, which missed by 0.02 eV on average, or as much as their size. Of the 16 classical barriers on the curves, 8 were under 0.1 eV, and the rest were 0.12 to 2.3 eV. So a high barrier or a small cross-section here doesn't show that the real capture is slow."}, "known_error": "A random sample, of 69 levels of 25 defects, was repeated in HSE06 in a cell about twice as large, at one k-point. In gaps over 2 eV the levels moved by 0.3% of the gap on average, the relaxation energies by 1.5% of their mean and the barriers by 5% of theirs. In narrower gaps those were 1.3%, 7% and 27%, the last mostly in a few cases. Cross-sections typically moved under twofold, but at worst by over 10⁵ (in Ge). By the later, fuller set of those repeats, about one in nine distances between the minima, and one in seven Huang–Rhys factors, moved by 10% or more. Searching 26 crossings in all coordinates changed their barriers by about 20% of their mean, and lowered 5 by over 0.1 eV. In a small cell, VASP's HSE06 repeated 172 sums of the two relaxation energies to 0.3% of their mean in the wider gaps, and to 0.5% in the narrower. In one more it ended in another electronic state, and was 55% higher. A barrier that rests on an extended curve is rough. Searching 61 defects again, with three times the random moves, found a lower state at 7 of their 183 stable charges (4%).", "definitions": "Q is the mass-weighted distance along the straight line from the higher charge's minimum (x = 0) to the lower's (x = 1). A charge's relaxation energy is its energy at the other's structure above its own minimum. Its phonon energy is from the cell's curvature along Q about that minimum, and its Huang–Rhys factor counts the phonons in its relaxation. A barrier on the curves is the least classical energy at which the two states meet, with the carrier at its band's edge. Tunnelling or a crossing off the line can make a real activation energy far lower, and a repulsive centre's field adds to it. Marcus's is (released − λ)²/4λ, for the mean relaxation energy λ, where the two are within twofold. A capture is inverted if it releases more than the final charge's relaxation energy. Light's energies are vertical ones, between the level and that band's edge. They're given where they lie in the gap and both charges keep the carrier on the defect, and don't show that it glows. A width is at half height, for a Gaussian. It takes one vibration along the line for all those in the cell, and so is narrower than they would give wherever soft and stiff ones both take part. A cross-section is for direct capture by many phonons alone, into one final structure, and is the coefficient over √(3kT/m), with the density-of-states mass. It leaves out capture through excited or hydrogen-like states, other vibrations, Auger capture and light, so a real one can be far larger. The carrier is taken to be in its band, though many oxides trap holes by themselves. A host's atom between the sites, with an empty site beside it, has sometimes just swung aside by about 1 Å, with its bonds whole. A small v is a vacancy.", "notes_with_values_in_HSE06_unless_they_name_another_method": ["Some of these results are doubtful; see the notes after them."], "band_gap_eV": {"HSE06": 3.02, "DD-r²SCAN": 4.08, "HISS": 4.04, "r²SCAN": 1.79}, "level_above_valence_band_eV": {"HSE06": 0.25, "DD-r²SCAN": 0.6, "HISS": 0.68, "r²SCAN": -0.54}, "distance_between_the_minima_u½Å": {"HSE06": 7.32, "DD-r²SCAN": 7.53, "HISS": 7.78, "r²SCAN": 0.97}, "longest_move_of_an_atom_Å": {"HSE06": 0.89, "DD-r²SCAN": 0.93, "HISS": 0.96, "r²SCAN": 0.08}, "part_of_each_relaxation_energy_from_ions_beyond_the_cell_eV": 0.26, "states": [{"charge": 2, "net_spin_μB": 0, "structure_in_HSE06": "One O lies between the sites, with 2 O at 1.36 to 1.48 Å and 1 Ga at 2.00 Å. One O lies 0.94 Å from a 4-fold site of O, with 2 O at 1.37 to 1.48 Å and 1 In at 2.30 Å. Those two atoms are 1.48 Å apart. Of the host's other atoms, these have drawn apart: Ga–O from 1.89 to 2.94 Å.", "relaxation_energy_eV": {"HSE06": 1.26, "DD-r²SCAN": 1.47, "HISS": 1.86, "r²SCAN": 0.29}, "phonon_energy_meV": {"HSE06": 32, "DD-r²SCAN": 34, "HISS": 38, "r²SCAN": 15}, "Huang_Rhys_factor": {"HSE06": 35.0, "DD-r²SCAN": 39.0, "HISS": 46.0, "r²SCAN": 5.3}}, {"charge": 1, "net_spin_μB": 1, "structure_in_HSE06": "One O lies 0.85 Å from a 4-fold site of O, with 1 O at 1.31 Å, 1 Ga at 2.05 Å and 1 In at 2.23 Å. One O lies 0.90 Å from a 4-fold site of O, with 1 O at 1.41 Å and 1 Ga at 1.86 Å. Those two atoms are 2.31 Å apart. Of the host's other atoms, these have drawn apart: Ga–O from 1.94 to 2.62 Å and Ga–O from 1.89 to 2.78 Å.", "relaxation_is_a_rough_one_from_an_extended_curve_in": "HSE06, DD-r²SCAN and HISS", "relaxation_energy_eV": {"HSE06": 3.76, "DD-r²SCAN": 4.14, "HISS": 4.76, "r²SCAN": 0.31}, "phonon_energy_meV": {"HSE06": 35, "DD-r²SCAN": 36, "HISS": 38, "r²SCAN": 20}, "Huang_Rhys_factor": {"HSE06": 100.0, "DD-r²SCAN": 110.0, "HISS": 120.0, "r²SCAN": 5.9}}], "electron_capture": {"reaction": "O_i–O_i(+2) + e⁻ → O_i–O_i(+1)", "centre": "attractive", "energy_released_eV": {"HSE06": 2.77, "DD-r²SCAN": 3.48, "HISS": 3.36, "r²SCAN": 2.33}, "barrier_rests_on_an_extended_curve_in": "DD-r²SCAN and r²SCAN", "barrier_on_the_curves_eV": {"DD-r²SCAN": 0.05, "r²SCAN": "over 2.5"}, "Marcus's_barrier_eV": {"r²SCAN": "over 2.5"}, "no_cross_section": "No usable electron–phonon coupling was obtained."}, "hole_capture": {"reaction": "O_i–O_i(+1) + h⁺ → O_i–O_i(+2)", "centre": "repulsive", "energy_released_eV": {"HSE06": 0.25, "DD-r²SCAN": 0.6, "HISS": 0.68, "r²SCAN": -0.54}, "Marcus's_barrier_eV": {"r²SCAN": 0.58}, "no_cross_section": "No usable electron–phonon coupling was obtained."}, "agreement_between_methods": {"the_level_lies": {"in the gap's lower half": "HSE06, DD-r²SCAN and HISS", "outside the gap": "r²SCAN"}, "the_lower_barrier_on_the_curves_is": {"the electron's": "HSE06, DD-r²SCAN and HISS", "the hole's": "r²SCAN"}, "the_electron's_capture_is": {"not inverted": "HSE06, DD-r²SCAN and HISS", "inverted": "r²SCAN"}, "the_hole's_capture_is": {"not inverted": "HSE06, DD-r²SCAN, HISS and r²SCAN"}, "range_of_λ_among_the_hybrids_as_percent_of_its_mean": 28}, "atoms_in_HSE06": {"orbital_that_takes_the_carrier": "By Löwdin's projections at x = 0.5 and one k-point, which can make like atoms differ, it has 35% on O1 (mostly p), 26% on O2 (mostly p), 19% on O4 (mostly p) and 10% on O3 (mostly p), and 0% on the half of the atoms that is furthest from the defect.", "columns": "atom | place at x = 0, in Å from the defect's middle | move to x = 1, in Å | moments at x = 0 and 1, in μB | Bader charges likewise", "nearest_atoms": ["O1 | -0.07 -0.43 0.60 | 0.55 -0.46 0.53 | 0.00 0.37 | -0.15 -0.45", "O2 | 0.07 0.43 -0.60 | -0.36 -0.21 0.05 | 0.00 0.14 | -0.20 -0.62", "O3 | -1.12 0.68 -1.19 | -0.14 0.09 -0.21 | 0.00 0.04 | -0.57 -0.70", "O4 | 1.25 -0.76 0.77 | 0.35 0.30 -0.17 | 0.00 0.34 | -0.59 -0.46", "Ga1 | 1.39 -0.80 -1.44 | -0.26 0.17 0.05 | 0.00 0.01 | 1.96 1.98", "In1 | -1.04 0.57 2.43 | 0.10 -0.06 -0.28 | 0.00 0.00 | 1.98 2.00", "Ga2 | -0.91 2.64 -0.94 | 0.01 -0.05 -0.03 | 0.00 0.00 | 1.99 2.00", "O5 | -2.53 -0.42 1.13 | 0.03 -0.05 -0.07 | 0.00 0.00 | -1.30 -1.30", "O6 | -0.91 2.41 0.97 | 0.03 0.01 -0.02 | 0.00 0.00 | -1.33 -1.32", "O7 | 2.67 0.46 -1.43 | -0.07 0.03 -0.09 | 0.00 0.01 | -1.31 -1.32", "In2 | 0.84 -2.53 2.25 | -0.07 -0.05 0.17 | 0.00 0.02 | 1.99 1.99", "Zn1 | -0.87 0.48 -3.67 | -0.05 0.03 0.02 | 0.00 0.00 | 1.36 1.36", "O8 | -0.93 0.46 5.12 | 0.04 -0.01 0.15 | 0.00 0.00 | -1.35 -1.34", "Zn2 | -0.81 0.50 7.66 | 0.01 -0.01 -0.04 | 0.00 0.00 | 1.35 1.36"]}, "curves_in_HSE06": {"columns": "x | Q in u½Å | the cell's energy in eV above its own minimum, of O_i–O_i(+2) | of O_i–O_i(+1). Brackets mark a point that the curve leaves out, as one charge's electrons are changing their state there or before it, and a dash one that wasn't obtained.", "points": ["-0.51 | -3.75 | 2.578 | (5.527)", "-0.39 | -2.82 | 1.406 | (4.468)", "-0.26 | -1.94 | 0.620 | (3.703)", "-0.17 | -1.25 | 0.236 | (3.325)", "0.00 | 0.00 | 0.000 | (3.089)", "0.12 | 0.92 | 0.085 | 2.837", "0.25 | 1.83 | 0.266 | 2.263", "0.38 | 2.75 | 0.457 | 1.779", "0.50 | 3.66 | 0.607 | 1.322", "0.62 | 4.58 | 0.705 | 0.863", "0.75 | 5.49 | 0.771 | 0.437", "0.88 | 6.41 | 0.851 | 0.121", "1.00 | 7.32 | 0.997 | 0.000", "1.14 | 8.33 | (1.297) | 0.168", "1.26 | 9.21 | (1.739) | 0.606", "1.39 | 10.17 | (2.467) | 1.389", "1.54 | 11.25 | – | 2.558"]}, "host_crystal": {"primitive_cell_Å": ["6.6346 0.0248 0.0275", "-1.6479 2.8543 0.0000", "1.6985 0.9806 8.6074"], "supercell_matrix": [[-2, -3, 1], [0, 3, -1], [-1, -3, -1]], "nearest_image_Å": 13.2, "means_over_directions_in_r²SCAN": {"optical_permittivity": 4.05, "static_permittivity": 11.9, "mean_longitudinal_optical_phonon_meV": 70}, "masses_of_one_band_and_valley_in_HSE06": {"electron": {"density_of_states": 0.25, "harmonic_mean": 0.25}, "hole": {"density_of_states": 2.1, "harmonic_mean": 1.7}}}, "notes_on_the_results": {"notes_with_values_in_HSE06_unless_they_name_another_method": ["This O_i–O_i(+2) lies 0.53 eV above the lowest that was found at that charge, and so is metastable. The level between the two charges' lowest states is at 0.77 eV from the valence band's edge.", "At its own structure O_i–O_i(+2) has a lower electronic state than the one whose values are given: by 0.14 eV in r²SCAN (net spin 0 μB).", "At the other charge's structure O_i–O_i(+2) has a lower electronic state than the one whose values are given: by 0.35 eV in HSE06 (net spin 2 μB), 0.51 eV in DD-r²SCAN (net spin 0 μB), 0.59 eV in HISS (net spin 2 μB) and 0.20 eV in r²SCAN (net spin 2 μB).", "O_i–O_i(+1) is never the lowest charge (a negative U), by at least 0.02 eV: +2 and 0 are equal at 0.76 eV from the valence band's edge.", "In the search for starts this pair at +2 and +1 lay above its separated parts at every Fermi level, so there it isn't bound, and would last only while they can't move.", "In HSE06, DD-r²SCAN and HISS an atom moves by over 0.6 Å, so one straight vibration describes the change only roughly.", "In r²SCAN an atom ended over 0.25 Å from its start, so the values are for another structure than HSE06's.", "In r²SCAN the level lies outside the gap, so one of the two charges would give up its carrier to a band."]}, "run_times": ["HSE06 relaxation and search for lower electronic states in our DFT code, 4 runs (170 atoms): 29 to 33 s each on one H100.", "HSE06 in our DFT code: both charges' relaxations, the points of both curves, and the searches for lower electronic states (170 atoms): 345 s on one H100.", "HSE06 relaxation of the perfect supercell, and band edges in the primitive cell, in our DFT code (168 atoms): 20 s on one H200.", "DD-r²SCAN in our DFT code: both charges' relaxations, the points of both curves, and the searches for lower electronic states (170 atoms): 544 s on one H100.", "DD-r²SCAN relaxation of the perfect supercell, and band edges in the primitive cell, in our DFT code (168 atoms): 27 s on one H200.", "HISS in our DFT code: both charges' relaxations, the points of both curves, and the searches for lower electronic states (170 atoms): 497 s on one H100.", "HISS relaxation of the perfect supercell, and band edges in the primitive cell, in our DFT code (168 atoms): 41 s on one H200.", "r²SCAN in our DFT code: both charges' relaxations, the points of both curves, and the searches for lower electronic states (170 atoms): 2,422 s on 32 vCPUs (Intel Xeon 6975P-C).", "r²SCAN relaxation of the perfect supercell, and band edges in the primitive cell, in our DFT code (168 atoms): 18 s on 32 vCPUs (AMD EPYC)."]}